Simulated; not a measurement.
{"material": "amorphous SiO₂/largely crystalline HfO₂ with an oxide layer of 50% Ag and 50% Mg", "family": "dipole layers between amorphous silica and largely crystalline hafnia", "design": {"dopant": "Mg", "codopant": "Ag", "share": 50}, "added_cations_1e14_per_cm2": {"Ag": 3.63, "Mg": 3.63}, "method": "Learned potentials made this structure. NEP89 quenched the two films, and PET-MAD relaxed them, and then, with every mass set to 25 u, melted the middle of the stack at 5000 K, held it at 3200 K for 4.5 ps, cooled it to 1400 K in 9 ps and then to 100 K, and relaxed it. r²SCAN at 500 eV (PAW, Γ point, dipole correction) then relaxed it for up to 12 steps, towards 0.12 eV/Å. Atoms tagged 0 stayed where the potentials put them, and those tagged 2 moved as one body. The undoped stacks' and crystalline oxides' values were calculated beforehand in the DFT code, with the same PAW files. A threshold shift is the vacuum step of a blank, which is the same stack with a layer of HfO₂, less this stack's.", "check_against_measurements": "This method missed its check: for six elements, differences between mean shifts were 0.32 V off, where 0.25 was allowed and predicting no change gives 0.44. That supports a large change's direction, and not its size. The other quantities are unchecked. No measured shift was compared for Ag.", "limits": "There is no silicon channel, gate metal or fixed charge, and the layer was put at the interface by hand. The potentials have no explicit long-range electrostatics. PET-MAD's energies favour large dipoles more than r²SCAN's do, so it probably exaggerates differences between layers. The slab's free faces can set its gap. The melt's height is fixed by an assumed volume for each oxide, which the added thickness mostly repeats.", "note": "This is one small glass. Its step scatters from glass to glass by 0.6 to 1.2 V, depending on the layer, so only the mean of many is a prediction. A state's shares are as the DFT code divides it among the atoms, and another division would give other shares.", "zero_of_the_shifts": "The blank only adds HfO₂ to HfO₂, which should shift nothing, yet its vacuum step lies 0.26 ± 0.05 V from that of the stack with no layer, for an unknown cause. So the zero of these shifts is unsure by about that much, and those from the blank were mostly more negative than the measured ones.", "threshold_shift_of_all_cells_V": {"mean": -0.776, "standard_error": 0.081, "cells": 123, "mean_from_the_stack_with_no_layer": -0.506}, "r2SCAN": {"vacuum_step_hafnia_less_silica_eV": -1.179, "slab_gap_eV": 2.709, "highest_filled_state_shares": {"O": 0.44, "Si": 0.02, "Hf": 0.01, "Ag": 0.52, "Mg": 0.0}, "lowest_empty_state_shares": {"O": 0.51, "Si": 0.06, "Hf": 0.05, "Ag": 0.35, "Mg": 0.03}, "threshold_shift_V": -0.461, "largest_force_left_eV_per_angstrom": 0.077, "dopants": {"Ag": {"effective_coordination_number": 3.19, "oxygen_bond_angstrom": 2.364, "share_of_its_oxygens_on_Si": 0.73, "share_of_its_oxygens_on_Hf": 0.36}, "Mg": {"effective_coordination_number": 3.82, "oxygen_bond_angstrom": 1.952, "share_of_its_oxygens_on_Si": 0.33, "share_of_its_oxygens_on_Hf": 0.87}}, "Si_O_Si_bridges": 42, "oxygens_on_one_Si": 12, "O_O_bonds": 0}, "HSE06_on_that_structure": {"vacuum_step_hafnia_less_silica_eV": -1.308, "slab_gap_eV": 3.918}, "structure_from_the_learned_potentials": {"cell_angstrom": [10.5, 10.5, 28.0], "elements": "O O Si O Si O Si O O O O Si O Si O O Si O O O O O O Si O O O O Si O O O Si Si Si O O Si O O Si O Si O O Si Si O O Si O Si Si O Si Si O O O O O O O O O O O Si O O Si Si O O Hf Hf O O O Hf Hf O O O O Hf Hf O Hf O Hf Hf O O O O O O O Hf Hf O O O O O O O O O Hf Hf O O O Hf Hf O O Hf O Hf O O O O Hf O Hf Hf O Hf Hf O O O O O Hf O Hf O O O Ag O Mg Mg O O O O Mg O Mg Ag Ag Ag", "tags": "00001100111011010101000000110000100001011011001110101111010001100100101011122122111212212221211121221111211112211212122221222111222112221212122111111111111111", "positions_angstrom": [[2.664, 7.051, 7.355], [5.564, 3.476, 7.826], [6.219, 0.589, 6.856], [2.446, 10.055, 8.766], [5.059, 6.479, 13.388], [7.469, 0.409, 12.454], [6.163, 3.412, 6.326], [1.375, 8.033, 5.322], [9.254, 6.394, 14.336], [6.688, 6.706, 9.909], [0.3, 7.071, 12.332], [8.824, 4.387, 7.144], [4.791, 6.417, 11.794], [4.957, 2.251, 11.306], [7.292, 1.156, 7.968], [0.745, 5.315, 10.483], [5.41, 6.345, 5.832], [4.103, 7.296, 9.592], [6.736, 7.254, 5.523], [1.135, 7.979, 9.95], [0.376, 8.959, 7.574], [8.032, 5.595, 7.824], [9.531, 3.603, 8.384], [0.558, 3.048, 8.406], [3.46, 4.846, 8.404], [6.916, 9.828, 6.122], [5.446, 2.862, 12.78], [7.655, 9.979, 10.067], [0.179, 8.973, 5.975], [4.008, 6.889, 5.138], [3.392, 2.081, 8.426], [5.607, 4.732, 5.508], [8.823, 1.179, 13.109], [7.649, 8.38, 6.314], [3.836, 6.4, 8.282], [9.908, 4.815, 6.003], [5.872, 1.86, 5.859], [0.284, 6.379, 13.82], [5.21, 6.528, 7.431], [5.386, 7.98, 13.862], [10.269, 1.272, 10.488], [7.77, 8.082, 7.924], [5.379, 7.36, 10.593], [9.252, 6.933, 9.923], [9.162, 8.438, 5.676], [3.307, 0.58, 7.804], [7.981, 6.82, 8.914], [0.122, 10.35, 9.846], [8.604, 2.811, 13.17], [0.934, 4.253, 5.898], [9.095, 0.501, 14.507], [4.21, 3.451, 8.69], [7.446, 1.038, 9.587], [7.963, 8.398, 12.441], [1.028, 9.311, 9.017], [7.228, 9.543, 11.574], [0.987, 2.714, 5.276], [4.496, 3.541, 10.318], [1.383, 4.032, 7.427], [1.86, 5.415, 5.264], [4.829, 0.07, 7.552], [0.778, 2.502, 9.961], [8.801, 1.782, 10.022], [2.594, 0.757, 6.349], [7.766, 3.491, 6.344], [6.195, 1.692, 10.368], [0.278, 0.039, 5.469], [2.464, 6.873, 5.735], [5.735, 8.837, 11.204], [0.528, 1.597, 7.658], [0.23, 6.819, 10.671], [1.073, 1.298, 6.128], [5.097, 3.583, 19.152], [3.882, 5.756, 14.168], [2.431, 4.989, 15.217], [2.502, 8.745, 22.441], [1.031, 8.748, 21.048], [4.766, 0.331, 14.736], [9.002, 8.756, 20.84], [2.503, 1.743, 22.44], [6.116, 7.108, 17.553], [10.327, 0.163, 19.263], [4.926, 5.285, 17.153], [1.356, 10.496, 22.862], [8.161, 0.012, 17.811], [2.502, 5.241, 22.438], [10.419, 3.494, 21.325], [2.611, 0.388, 18.361], [7.756, 5.246, 22.425], [3.8, 6.993, 22.811], [5.165, 6.995, 21.335], [1.019, 1.752, 18.537], [3.799, 10.494, 22.816], [7.897, 3.208, 18.3], [0.905, 4.841, 13.841], [10.349, 3.362, 19.23], [9.002, 1.745, 20.843], [3.748, 1.27, 11.496], [1.034, 5.243, 21.042], [5.163, 10.495, 21.338], [3.609, 5.061, 18.661], [5.018, 10.48, 19.259], [1.216, 6.958, 15.062], [10.03, 6.888, 19.027], [3.748, 8.749, 20.855], [3.059, 3.15, 15.11], [1.994, 7.934, 18.322], [10.202, 5.226, 16.967], [5.024, 2.114, 16.938], [6.278, 8.746, 21.042], [5.166, 3.494, 21.335], [4.78, 2.236, 14.804], [0.057, 1.659, 16.894], [6.28, 1.743, 21.048], [2.61, 3.132, 18.592], [10.421, 6.995, 21.324], [3.586, 8.945, 18.715], [9.053, 6.998, 22.793], [6.61, 10.493, 22.86], [7.755, 8.746, 22.427], [9.006, 5.247, 20.84], [7.62, 7.426, 14.126], [1.355, 3.495, 22.862], [9.051, 10.498, 22.804], [3.752, 1.742, 20.854], [4.641, 8.546, 17.091], [0.664, 7.04, 17.169], [6.987, 8.052, 15.886], [7.757, 1.744, 22.431], [10.417, 10.498, 21.328], [3.8, 3.49, 22.811], [4.153, 1.699, 18.674], [8.98, 8.937, 18.668], [6.28, 5.246, 21.041], [6.611, 3.498, 22.856], [1.358, 6.992, 22.856], [4.653, 6.948, 19.165], [9.05, 3.497, 22.796], [9.123, 4.947, 18.556], [3.752, 5.241, 20.855], [6.325, 3.766, 17.248], [1.034, 1.746, 21.046], [6.612, 6.997, 22.855], [6.549, 5.768, 13.609], [2.73, 4.786, 11.229], [2.323, 5.548, 17.16], [7.029, 3.835, 13.49], [8.574, 1.538, 18.919], [10.002, 8.681, 16.92], [6.451, 3.367, 15.282], [7.451, 5.525, 17.47], [10.143, 1.059, 12.089], [5.352, 9.191, 15.439], [7.339, 7.893, 18.78], [9.489, 0.092, 16.291], [10.017, 3.952, 11.792], [4.189, 10.027, 12.665], [10.138, 3.238, 15.35]]}, "structure_after_r2SCAN": {"cell_angstrom": [10.5, 10.5, 28.0], "elements": "O O Si O Si O Si O O O O Si O Si O O Si O O O O O O Si O O O O Si O O O Si Si Si O O Si O O Si O Si O O Si Si O O Si O Si Si O Si Si O O O O O O O O O O O Si O O Si Si O O Hf Hf O O O Hf Hf O O O O Hf Hf O Hf O Hf Hf O O O O O O O Hf Hf O O O O O O O O O Hf Hf O O O Hf Hf O O Hf O Hf O O O O Hf O Hf Hf O Hf Hf O O O O O Hf O Hf O O O Ag O Mg Mg O O O O Mg O Mg Ag Ag Ag", "tags": "00001100111011010101000000110000100001011011001110101111010001100100101011122122111212212221211121221111211112211212122221222111222112221212122111111111111111", "positions_angstrom": [[2.664, 7.051, 7.355], [5.564, 3.476, 7.826], [6.219, 0.589, 6.856], [2.446, 10.055, 8.766], [5.052, 6.399, 13.292], [7.473, 0.391, 12.366], [6.163, 3.412, 6.326], [1.375, 8.033, 5.322], [9.236, 6.221, 14.121], [6.687, 6.702, 9.899], [0.323, 7.054, 12.22], [8.824, 4.387, 7.144], [4.769, 6.386, 11.705], [4.925, 2.198, 11.249], [7.292, 1.156, 7.968], [0.74, 5.28, 10.359], [5.41, 6.345, 5.832], [4.098, 7.347, 9.551], [6.736, 7.254, 5.523], [1.166, 7.95, 9.891], [0.376, 8.959, 7.574], [8.032, 5.595, 7.824], [9.531, 3.603, 8.384], [0.558, 3.048, 8.406], [3.46, 4.846, 8.404], [6.916, 9.828, 6.122], [5.459, 2.803, 12.69], [7.652, 9.936, 10.005], [0.179, 8.973, 5.975], [4.008, 6.889, 5.138], [3.392, 2.081, 8.426], [5.607, 4.732, 5.508], [8.828, 1.149, 13.014], [7.649, 8.38, 6.314], [3.836, 6.4, 8.282], [9.908, 4.815, 6.003], [5.872, 1.86, 5.859], [0.283, 6.282, 13.66], [5.21, 6.528, 7.431], [5.404, 7.886, 13.782], [10.272, 1.243, 10.456], [7.77, 8.082, 7.924], [5.368, 7.369, 10.556], [9.256, 6.928, 9.885], [9.162, 8.438, 5.676], [3.307, 0.58, 7.804], [7.974, 6.819, 8.903], [0.105, 10.321, 9.816], [8.627, 2.785, 13.05], [0.934, 4.253, 5.898], [9.063, 0.484, 14.416], [4.21, 3.451, 8.69], [7.438, 1.002, 9.572], [7.976, 8.364, 12.35], [1.039, 9.298, 9.003], [7.223, 9.516, 11.513], [0.987, 2.714, 5.276], [4.495, 3.526, 10.308], [1.383, 4.032, 7.427], [1.86, 5.415, 5.264], [4.829, 0.07, 7.552], [0.776, 2.483, 9.952], [8.788, 1.752, 10.025], [2.594, 0.757, 6.349], [7.766, 3.491, 6.344], [6.146, 1.618, 10.311], [0.278, 0.039, 5.469], [2.464, 6.873, 5.735], [5.716, 8.846, 11.174], [0.528, 1.597, 7.658], [0.246, 6.789, 10.58], [1.073, 1.298, 6.128], [5.154, 3.52, 18.939], [3.87, 5.657, 14.042], [2.409, 4.866, 15.048], [2.561, 8.689, 22.218], [1.09, 8.692, 20.825], [4.825, 0.268, 14.507], [9.061, 8.7, 20.618], [2.563, 1.687, 22.218], [6.169, 7.029, 17.354], [10.387, 0.108, 19.042], [4.984, 5.216, 16.949], [1.415, 10.44, 22.639], [8.191, -0.075, 17.635], [2.562, 5.185, 22.216], [10.478, 3.438, 21.103], [2.674, 0.325, 18.134], [7.815, 5.191, 22.202], [3.86, 6.938, 22.588], [5.225, 6.94, 21.112], [1.087, 1.692, 18.327], [3.859, 10.438, 22.593], [7.949, 3.144, 18.121], [0.938, 4.764, 13.609], [10.406, 3.3, 19.012], [9.062, 1.69, 20.62], [3.686, 1.263, 11.452], [1.094, 5.188, 20.82], [5.223, 10.439, 21.115], [3.666, 5.003, 18.447], [5.08, 10.425, 19.04], [1.191, 6.868, 14.897], [10.109, 6.817, 18.824], [3.807, 8.693, 20.632], [3.063, 3.05, 14.942], [2.067, 7.885, 18.111], [10.26, 5.141, 16.766], [5.075, 2.03, 16.745], [6.337, 8.691, 20.819], [5.226, 3.438, 21.112], [4.81, 2.156, 14.66], [0.068, 1.604, 16.728], [6.339, 1.688, 20.826], [2.669, 3.076, 18.379], [10.48, 6.94, 21.101], [3.659, 8.896, 18.493], [9.112, 6.943, 22.57], [6.669, 10.437, 22.637], [7.814, 8.691, 22.204], [9.065, 5.192, 20.617], [7.632, 7.32, 13.98], [1.415, 3.44, 22.639], [9.11, 10.442, 22.581], [3.811, 1.686, 20.632], [4.72, 8.486, 16.883], [0.722, 6.974, 16.999], [7.098, 8.002, 15.733], [7.817, 1.688, 22.208], [10.477, 10.442, 21.105], [3.859, 3.435, 22.588], [4.204, 1.638, 18.473], [9.007, 8.856, 18.47], [6.339, 5.191, 20.818], [6.67, 3.443, 22.633], [1.417, 6.937, 22.634], [4.719, 6.892, 18.951], [9.11, 3.441, 22.574], [9.168, 4.881, 18.347], [3.811, 5.186, 20.632], [6.383, 3.698, 17.063], [1.093, 1.691, 20.823], [6.671, 6.941, 22.632], [6.535, 5.68, 13.481], [2.622, 4.554, 11.265], [2.365, 5.485, 16.975], [7.036, 3.786, 13.349], [8.687, 1.482, 18.678], [10.052, 8.607, 16.729], [6.509, 3.276, 15.122], [7.507, 5.444, 17.249], [10.174, 1.006, 12.051], [5.469, 9.18, 15.275], [7.405, 7.755, 18.604], [9.548, 0.002, 16.139], [9.94, 3.97, 11.65], [3.92, 9.908, 12.542], [9.996, 3.193, 15.196]]}, "run_times": ["melt and quench of 2 cells with the learned potential PET-MAD, 64 runs (158 atoms): 2,712 to 5,168 s each on 4 vCPUs (AMD EPYC, Intel Xeon).", "r²SCAN relaxation, 124 runs (158 atoms): 103 to 993 s each on 16 vCPUs (AMD EPYC, Intel Xeon).", "HSE06 single point, 3 runs (158 atoms): 887 to 1,082 s each on 16 vCPUs (Intel Xeon)."]}